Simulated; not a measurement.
{"formula": "BaIrO5", "space_group": "P-1", "property": "magnetic ground state among collinear orders", "method": {"name": "r²SCAN", "program": "dft", "known_error": "On insulators without a U in our tests, it told rightly whether a magnet has a net moment or is an antiferromagnet in 124 of 135, missed measured ordered moments by 0.4 μB on average, and gave an order to 9 of 22 that really have none. Its competing phases and elements may have used one too. Put on one zero, their energies agreed within 0.13 meV per atom in nine of ten, but about one magnetic run in fifty ended in another state."}, "notes": ["The moments are spins alone, and a site's is that within a sphere whose radius is about 0.4 of its atom's shortest bond.", "A label such as O1 counts that element's sites, in the structure's order.", "The values with spin–orbit coupling rest on a further run, with no atom moved and the spins started along c. All the others leave it out.", "The ground state's two gaps alone don't show whether spin–orbit coupling has inverted the bands."], "caution": "Some of these results are doubtful; see the notes after them.", "structure": {"cell": {"a": 4.829, "b": 5.958, "c": 6.913, "alpha": 78.86, "beta": 83.51, "gamma": 89.91}, "sites": [["Ba", "2i", 0.1154, 0.2105, 0.1823], ["Ir", "2i", 0.4539, 0.6832, 0.3132], ["O", "2i", 0.1787, 0.7108, 0.1503], ["O", "2i", 0.2614, 0.8355, 0.4815], ["O", "2i", 0.2837, 0.396, 0.4865], ["O", "2i", 0.343, 0.0675, 0.8244], ["O", "2i", 0.3587, 0.5126, 0.8224]], "relaxed_in": "r²SCAN", "starting_structure": "a calculated one from the Alexandria database"}, "values": {"magnetic_order": "antiferromagnetic", "kind_of_order_is_decided_in_this_method": true, "net_moment_μB_per_formula_unit": 0.0, "site_moments_μB": {"Ir": [0.21, -0.21], "O1": [0.25, -0.25], "O2": [0.1, -0.1], "O4": [0.18, -0.18], "O5": [0.09, -0.09]}, "with_spin_orbit": {"sizes_of_spin_moments_μB": {"Ir": 0.18, "O": {"from": 0.01, "to": 0.22}}}, "without_it_on_the_same_k_points": {"sizes_of_spin_moments_μB": {"Ir": 0.21, "O": {"from": 0.01, "to": 0.25}}}, "list_of_orders": [{"order": "spins opposed in all of the Ir–Ir pairs at 3.13 Å, all at 4.83 Å, all at 5.07 Å and none at 5.09 Å", "energy_meV_per_magnetic_atom": -21}, {"order": "spins opposed in all of the Ir–Ir pairs at 3.13 Å, none at 4.83 Å, all at 5.07 Å and all at 5.09 Å", "energy_meV_per_magnetic_atom": -21}, {"order": "the ground state's order (spins opposed in all of the Ir–Ir pairs at 3.13 Å, all at 4.83 Å, half at 5.07 Å and none at 5.09 Å)", "energy_meV_per_magnetic_atom": -21}, {"order": "spins opposed in all of the Ir–Ir pairs at 3.13 Å, none at 4.83 Å, half at 5.07 Å and all at 5.09 Å", "energy_meV_per_magnetic_atom": -21}, {"order": "no moments", "energy_meV_per_magnetic_atom": 0}]}, "ground_state": {"method": "r²SCAN", "program": "dft", "energy_above_hull_meV_per_atom": 127}, "notes_on_the_results": {"notes": ["By their coarse meshes of k-points, the list's energies can be several meV off.", "Spins are opposed in all of the Ir–Ir pairs at 3.12 Å. The spins form alternating (1 −1 1) layers, 3.2 Å apart.", "This is the lowest state found from 17 collinear starts. The list's distances and energies, per Ir, are from rougher runs with fewer k-points, on the structure relaxed from parallel spins. With the two compared states relaxed and with the full k-points, this state lies 30 meV per Ir below the state without moments. The order that is lowest in the list ends 0.9 meV per Ir above this one.", "In r²SCAN, a gap as narrow as this crystal's is often half the real one, or less."]}}